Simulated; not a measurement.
{"formula": "TiRh4", "space_group": "I4/m", "property": "plasma frequency and Fermi velocity", "method": {"name": "r²SCAN", "program": "The DFT code and BoltzTraP2 26.3.1", "known_error": "In our tests on 28 metals, its plasma frequencies missed the measured ones by 13% in the median and were mostly too high, most of all in the magnets Fe and FeSn, at 1.7 and 2.6 times the measured."}, "notes": ["BoltzTraP2 interpolated the bands from 1155 irreducible k-points. The sums over the Fermi surface are at 300 K, without spin–orbit coupling. The plasma frequency is Drude's, unscreened. All electrons are taken to have one mean free path λ, which isn't calculated. Correlations that make electrons heavier are left out."], "values": {"plasma_frequency_eV": 3.83, "rms_fermi_velocity_1e5_m_per_s": 3.45, "resistivity_times_mean_free_path_1e-16_ohm_m2": 13.0, "lowest_plasma_frequency_eV": 3.77, "highest_plasma_frequency_eV": 3.85, "resistivity_times_mean_free_path_along_best_axis_1e-16_ohm_m2": 12.9, "resistivity_times_mean_free_path_along_worst_axis_1e-16_ohm_m2": 13.2}, "structure": {"cell": {"a": 6.005, "c": 3.877}, "sites": [["Ti", "2a", 0, 0, 0], ["Rh", "8h", 0.1967, 0.3966, 0]], "relaxed_in": "r²SCAN", "starting_structure": "a calculated one from the Alexandria database"}, "ground_state": {"method": "r²SCAN", "program": "dft", "energy_above_hull_meV_per_atom": 74, "magnetic_order": "none"}, "notes_on_the_results": {"notes": ["The plasma frequency is 3.85 eV in the ab plane and 3.77 along c, with a root mean square of 3.83. On their own k-mesh, these sums have 0.66 states per eV and atom at the Fermi level.", "The resistivity times λ is 12.9 × 10⁻¹⁶ Ω m² in the ab plane and 13.2 along c, with a harmonic mean of 13.0."]}, "run_times": {"this_property": ["r²SCAN single point with band energies, 4 runs (5 atoms, 640 k-points): from 9 s (bands at 168 k-points) to 33 s (bands at 395 k-points) on 4 vCPUs, summing to 90 s.", "r²SCAN single point with band energies (5 atoms, 640 k-points, bands at 1,155 k-points): 7 s on 16 vCPUs (AMD EPYC).", "BoltzTraP2, band interpolation and Boltzmann transport, 3 runs (5 atoms): from 8 s (5 bands, 168 irreducible k-points) to 10 s (6 bands, 1,155 irreducible k-points) on 4 vCPUs (Intel Xeon), summing to 26 s.", "Together these used 9.6 vCPU-minutes."]}}